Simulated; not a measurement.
{"formula": "BaAuZn2", "space_group": "Cmcm", "property": "plasma frequency and Fermi velocity", "method": {"name": "r²SCAN", "program": "The DFT code and BoltzTraP2 26.3.1", "known_error": "In our tests on 28 metals, its plasma frequencies missed the measured ones by 13% in the median and were mostly too high, most of all in the magnets Fe and FeSn, at 1.7 and 2.6 times the measured."}, "notes": ["BoltzTraP2 interpolated the bands from 3336 irreducible k-points. The sums over the Fermi surface are at 300 K, without spin–orbit coupling. The plasma frequency is Drude's, unscreened. All electrons are taken to have one mean free path λ, which isn't calculated. Correlations that make electrons heavier are left out."], "structure": {"cell": {"a": 4.3, "b": 11.826, "c": 7.769}, "sites": [["Ba", "4c", 0, 0.0463, 0.25], ["Au", "4c", 0, 0.7735, 0.25], ["Zn", "8f", 0, 0.3191, 0.0614]], "relaxed_in": "r²SCAN", "starting_structure": "a calculated one from the Alexandria database"}, "values": {"plasma_frequency_eV": 3.9, "rms_fermi_velocity_1e5_m_per_s": 5.3, "resistivity_times_mean_free_path_1e-16_ohm_m2": 19.3, "lowest_plasma_frequency_eV": 2.62, "highest_plasma_frequency_eV": 4.44, "resistivity_times_mean_free_path_along_best_axis_1e-16_ohm_m2": 15.2, "resistivity_times_mean_free_path_along_worst_axis_1e-16_ohm_m2": 32.7}, "ground_state": {"method": "r²SCAN", "program": "dft", "energy_above_hull_meV_per_atom": 58, "magnetic_order": "none"}, "notes_on_the_results": {"notes": ["The plasma frequency is 4.44 eV along a, 4.35 along c and 2.62 along b, with a root mean square of 3.90. On their own k-mesh, these sums have 0.51 states per eV and atom at the Fermi level.", "The resistivity times λ is 15.2 × 10⁻¹⁶ Ω m² along a, 17.0 along c and 32.7 along b, with a harmonic mean of 19.3."]}, "run_times": {"this_property": ["r²SCAN single point with band energies (8 atoms, 240 k-points, bands at 83 k-points): 37 s on 4 vCPUs (Intel Xeon).", "r²SCAN single point with band energies, 9 runs (8 atoms, 240 k-points): from 15 s (bands at 490 k-points) to 45 s (bands at 1,668 k-points) on 16 vCPUs (Intel Xeon), summing to 4.4 min.", "BoltzTraP2, band interpolation and Boltzmann transport, 4 runs (8 atoms, 6 bands): from 5 s (83 irreducible k-points) to 9 s (1,224 irreducible k-points) on 4 vCPUs (AMD EPYC), summing to 26 s.", "BoltzTraP2, band interpolation and Boltzmann transport (8 atoms, 6 bands, 3,336 irreducible k-points): 33 s on 32 vCPUs (AMD EPYC).", "Together these used 92 vCPU-minutes."]}}